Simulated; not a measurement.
{"formula": "Mg14CoFeO16", "space_group": "P4/mmm", "property": "Bader charges", "method": {"name": "r²SCAN+U (U = 2.3 eV on Co and 2.5 eV on Fe), with Bader's analysis of the density", "program": "our DFT code", "known_error": "In our tests on over 100 crystals, our DFT code's and VASP's mean charges of an element differed by 0.01 e in the median, and by about 0.3 e at most, in perchlorates, where our DFT code's match a calculation with all the electrons."}, "notes": ["Sites are numbered by element in the order of the structure's list, and are given only where an element's atoms differ by 0.05 e or more.", "A Bader charge is not an oxidation state: in a salt it's usually smaller, and in an alloy it also counts how the atoms share the space.", "Our own script averages the atoms' charges, and gives any maximum of the density on a bond between two like atoms of a non-metal or metalloid to those atoms.", "The remaining notes are on the crystal's structure and ground state.", "In our tests on oxides, the gap in r²SCAN with a U missed measured ones by 0.5 eV on average, and was about as often too wide as too narrow.", "r²SCAN+U can choose the wrong magnetic order, or give one to a crystal that really has none."], "caution": "The crystal's structure or ground state is in some doubt; see the notes after the results.", "values": {"mean_charges_e": {"Mg": 1.74, "Co": 1.32, "Fe": 1.39, "O": -1.7}, "charges_of_unlike_sites_e": {"O1": -1.61, "O2": -1.62, "O3": -1.74, "O4": -1.74, "O5": -1.68, "O6": -1.69}, "mean_basin_volumes_Å3": {"Mg": 4.5, "Co": 8.8, "Fe": 9.0, "O": 13.7}}, "structure": {"cell": {"a": 8.451, "c": 4.203}, "sites": [["Mg", "2e", 0, 0.5, 0.5], ["Mg", "4k", 0.25, 0.25, 0.5], ["Mg", "4l", 0.2495, 0, 0], ["Mg", "4n", 0.2473, 0.5, 0], ["Co", "1b", 0, 0, 0.5], ["Fe", "1d", 0.5, 0.5, 0.5], ["O", "1a", 0, 0, 0], ["O", "1c", 0.5, 0.5, 0], ["O", "2f", 0, 0.5, 0], ["O", "4j", 0.2502, 0.2502, 0], ["O", "4m", 0.2523, 0, 0.5], ["O", "4o", 0.2441, 0.5, 0.5]], "relaxed_in": "r²SCAN+U (U = 2.3 eV on Co and 2.5 eV on Fe)", "starting_structure": "a calculated one from the Materials Project"}, "ground_state": {"method": "r²SCAN+U", "program": "our DFT code", "energy_above_hull_meV_per_atom": 11, "magnetic_order": "antiferromagnetic"}, "notes_on_the_results": {"notes": ["The remaining notes are on the crystal's structure and ground state.", "The lowest calculated mixture of competing phases rests on the fitted energy of Co, with which that metal's compounds are usually off by 0.1 eV for each of its atoms, and seldom by over 0.3. Alloys and other metal-rich compounds of Co are left out in r²SCAN+U, and one of them might lower the mixture."]}, "run_times": {"this_property": ["Our DFT code, r²SCAN+U single point with Bader charges (64 atoms, 80 k-points, spin-polarised): 1.8 min on 16 vCPUs (AMD EPYC)."]}}